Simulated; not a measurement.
{"formula": "ZnTi(BO3)2", "space_group": "P2_1/c", "property": "point defect", "of": {"defect": "O vacancy", "site": ["O", "4e", 0.0642, 0.6735, 0.904]}, "method": {"name": "DD-RSH-CAM supercell at one k-point, with the atoms held where r²SCAN left them after a search in PBEsol, and corrected for its size", "program": "Our DFT code for the hybrid's energies, with VASP 6.6.1 for the search and the defect's orbitals, our DFT code for the band gap and the permittivities, and pydefect 0.10.1 for the correction", "known_error": "Seven anion vacancies' levels were 0.2 eV from measured ones on average. Those checks against measurement, and any on this hybrid's levels in the notes, took its energies from VASP, and weren't repeated with our DFT code's, which are used here."}, "notes": ["The remaining notes are on the crystal's structure and ground state.", "In a wide-gap oxide of Ti, V, Nb, Ta, Mo or W, the gap in r²SCAN is typically 0 to 15% below the measured edge of absorption, by our tests."], "caution": "Some of these results are doubtful; see the notes after them.", "values": {"host_band_gap_eV": 5.96, "stable_charges": [2, 1, 0], "further_charges_may_be_stable": true, "transition_levels": [{"charges": "+2/+1", "above_valence_band_eV": 3.85, "below_conduction_band_eV": 2.1}, {"charges": "+1/0", "above_valence_band_eV": 5.18, "below_conduction_band_eV": 0.78}]}, "structure": {"cell": {"a": 4.433, "b": 5.65, "c": 8.614, "beta": 119.54}, "sites": [["Zn", "2a", 0, 0, 0], ["Ti", "2d", 0.5, 0, 0.5], ["B", "4e", 0.2483, 0.1294, 0.7472], ["O", "4e", 0.0642, 0.6735, 0.904], ["O", "4e", 0.2742, 0.1959, 0.9081], ["O", "4e", 0.4766, 0.5385, 0.7628]], "relaxed_in": "r²SCAN", "starting_structure": "a calculated one from the Open Quantum Materials Database"}, "ground_state": {"method": "r²SCAN", "program": "our DFT code", "energy_above_hull_meV_per_atom": 72, "magnetic_order": "none"}, "notes_on_the_results": {"notes": ["Charges from +2 to 0 were calculated, in a supercell of 120 atoms whose images lie 10.5 Å apart. There, at one mean-value k-point, away from Γ, VASP relaxed seven defect structures with PBEsol, and then, with r²SCAN, the best at each charge that the defect held. A relaxation stops, often at its first step in the second functional, once it is predicted to gain under 4 meV more in the first or 8 meV in the second, and that gain is counted. One that runs out of steps may have up to 50 meV left. The size correction (after Kumagai and Oba) uses a static permittivity of 17 to 26 by axis. Of three sites it is on the one that is lowest at a charge of +2, by 0.15 and 0.16 eV in PBEsol. Its other charges were started only there, and on another site its levels may differ.", "VASP then ran DD-RSH-CAM on three of the defect's structures and on the perfect cell, with the atoms held. Those are the states that were stable in r²SCAN or might become so, and the hybrid hasn't tested any other charge. The valence-band top is the perfect cell's highest level, moved by r²SCAN's step from its k-point to the true top, and the gap of 6.0 eV is DD-RSH-CAM's by our DFT code. DD-RSH-CAM's share of exact exchange falls from 100% at short range to 23% at long range, which is the inverse of the crystal's electronic permittivity, and is half way between at 0.3 Å. Where a band edge is made of d levels whose shell isn't full, DD-RSH-CAM's gap can be far too wide: by 1 to 3 eV in the monoxides from MnO to NiO (Liu et al., 2020, J. Phys.: Condens. Matter 32, 015502). In our tests it is 0.7 eV too wide in TiO₂, whose shell is empty, and in LiCoO₂, whose cobalt has no moment, it is 6.5 eV where HSE06 gives 4.2. Our DFT code then ran each of VASP's DD-RSH-CAM supercells again, with its own PAW files, starting from VASP's spins, and sought no other spin. The hybrid's energies and forces, the potentials for its size corrections and the perfect cell's levels are all our DFT code's. VASP's runs give only the shapes and heights of the defect's orbitals, which decide whether a state counts, and the atoms' shares of the spin.", "As the Fermi level rises through the gap, the defect's charge goes from +2 to +1, then 0. (+2/+1) lies 3.85 eV above the valence-band top and 2.10 eV below the conduction-band bottom. (+1/0) lies 5.18 eV above the valence-band top and 0.78 eV below the conduction-band bottom. No negative state was found to be stable in the gap.", "Counting from the valence-band top, the study from r²SCAN's energies, in HSE06's gap of 4.4 eV, has (+2/+1) at 3.46 eV; (+1/0) at 3.49 eV. That puts (+2/+1) 0.93 eV and (+1/0) 0.89 eV below HSE06's conduction-band bottom.", "At a charge of +2, its nearest B (at first 1.38 Å away) moves about 0.6 Å outwards. At a charge of +1, with one unpaired electron and 96% of the atoms' spin on one Ti, its nearest B (at first 1.38 Å away) moves about 0.55 Å outwards. At a charge of 0, its nearest B (at first 1.38 Å away) moves about 0.2 Å inwards.", "At a charge of +1, DD-RSH-CAM leaves a force of 1.3 eV/Å, net of any in the perfect cell, on an atom, so that state might gain up to some tenths of an eV by relaxing.", "No run was made at a negative charge, since the search stops where PBEsol shows no level of the defect's own for more electrons, so such a state isn't ruled out."]}, "run_times": {"this_property": ["Our DFT code, r²SCAN DFPT permittivity and Born charges with their ground state (20 atoms, 48 k-points, further k-points of its own for the field's response): 12 s on 16 vCPUs (Intel Xeon).", "Our DFT code, RPA@r²SCAN dielectric matrix at one q-point with its ground state (20 atoms, 4 k-points, 783 empty bands, 150 eV screening cutoff): 29 s on 16 vCPUs (Intel Xeon).", "Our DFT code, DD-RSH-CAM single point (20 atoms, 36 k-points): 38 s on 16 vCPUs (Intel Xeon).", "Our DFT code, DD-RSH-CAM's screened stand-in single point with band energies (20 atoms, 36 k-points, bands at 5 k-points): 97 s on 16 vCPUs (Intel Xeon).", "Our DFT code, r²SCAN single point (20 atoms, 48 k-points): 5 s on 4 vCPUs (AMD EPYC).", "Our DFT code, HSE06 single point with band energies (20 atoms, 36 k-points, bands at 5 k-points): 2.6 min on 16 vCPUs (Intel Xeon).", "Our DFT code, r²SCAN single point with band energies (20 atoms, 96 k-points, bands at 4 k-points): 15 s on 4 vCPUs (Intel Xeon).", "Our DFT code, r²SCAN DFPT Γ-point phonons, permittivity and Born charges with their ground state (20 atoms, 48 k-points, further k-points of its own for the field's response): 46 s on 16 vCPUs (Intel Xeon).", "pydefect, finite-size charge corrections, 12 runs: 2 to 4 s each on 4 vCPUs, summing to 32 s.", "Our DFT code, DD-RSH-CAM single point of a supercell, 4 runs (1 k-point): from 11 min (119 atoms) to 41 min (119 atoms, spin-polarised) on 4 vCPUs (Intel Xeon), summing to 87 min.", "Its runs, timed or not, include those on the perfect crystal, and the semilocal search for the defect's structures."]}}